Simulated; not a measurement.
{"step": "CH3N(CH)CH3* → CH3N(C)CH3* + H*", "face": "Co(0001)", "about": "Part of a network of reactions for the thermal atomic layer deposition of Co on itself. The slab was cut from the crystal at rev-vdW-DF2's lattice (a = 2.478, c = 4.003 Å), and is 6.0 Å thick, with its lowest 50% of atoms held. It's a magnet in rev-vdW-DF2, with up to 1.7 μB on an atom, and the learned potentials that proposed its structures take no spin. In rev-vdW-DF2's tests of this slab with Cl, CO and an adatom, a finer k-mesh than the energies' moved an energy of adsorption by up to 0.02 eV (1.2%), a wider cell (where the site was the same) by 0.01 eV (0.7%), and more held layers by 0.02 eV (0.9%), where the percentages are of those energies' mean size. r²SCAN+rVV10 makes the clean slab a stronger magnet than rev-vdW-DF2 does (1.80 μB an atom against 1.67), and can stand apart on it: counted from CH₄ and H₂, it puts a C atom 0.67 eV higher, against at most 0.13 on the pure metals without spin.", "method": "Plane-wave PAW DFT in our DFT code. rev-vdW-DF2 made the structures and vibrations, from starts that learned potentials proposed, and r²SCAN+rVV10, optB88-vdW and RPBE are single points on those structures. optB88-vdW is close kin to rev-vdW-DF2, so their agreement shows little, and RPBE has no dispersion, so it binds large fragments too weakly. A star marks what is adsorbed. Each fragment is alone in its cell on a clean face, where a film that grows is crowded and rough. Energies are electronic, with no zero-point energy unless they say so. The slab is Co64, with its lowest 32 atoms held, in a cell of 0.85 nm² by 22.5 Å, with a dipole correction. Its k-mesh is 2×2 shifted for structures and 3×3 shifted for energies, which are extrapolated from a Gaussian smearing of 0.2 eV. Each energy had a search for lower electronic states. rev-vdW-DF2's also tested for a magnet, and the other methods have spin only where it found one. Wavenumbers are with the slab held still, so by the reduced mass the stretch of a bond to one of its atoms is too low, by up to about half where that atom is much the lighter. Reactants and products are each at their lowest found, and apart, from runs that aren't among those timed here. Atoms count as bonded within 1.22 times the sum of their covalent radii plus 0.1 Å, and hollows of different stacking aren't told apart.", "search": "The learned potential PET-MAD began 18 scans and 40 guesses with the bonds half made, and refined the lowest, which it also tried at 24 other places. Another learned potential climbed from 32 copies of the lowest tops. DFT tried 3 of the lowest paths, and a lower one may exist. Moves between sites and conformers are taken to be faster than the step. One calculator jumped between all these structures, which is the likely cause of any warning on its trajectory's energy.", "known_errors": ["Against 15 barriers of small molecules on Ru, Rh, Ir and NiAl, derived from measurements (three are those of functionals that match molecular beams, one of them RPBE), the mean absolute error was 0.41 eV (46% of the mean size) in rev-vdW-DF2, 0.50 (55%) in r²SCAN+rVV10, 0.35 (39%) in optB88-vdW and 0.16 (18%) in RPBE. On average rev-vdW-DF2 put the 7 from the gas 0.56 eV (77%) too low, the 5 splittings on the surface 0.29 eV (31%) too low and the 3 recombinations 0.28 eV (22%) too high. In rev-vdW-DF2, 29 differences between them of over 0.2 eV (0.87 on average) were 58% off, and 86% had the right sign. So rev-vdW-DF2 missed our pass mark (0.2 eV and 25%, with differences under 50% off and 85% right in sign). RPBE met it. Trends between faces are barely tested. No measured case had a halogen, a precursor or a large ligand, or was on Mo or a silicide.", "A random 162 steps were searched again on PET-MAD alone, about three times as hard and from another seed. In rev-vdW-DF2 its top was over 0.1 eV lower (about 14% of a typical barrier) in 24, and that much higher in 11. Only 10 of the lower ones were converged saddles that lead to the products, and those were at most 0.5 eV lower.", "As a test of the program alone, VASP made r²SCAN+rVV10 single points on the same structures for 1099 steps of smaller fragments without spin. Its barriers differed from our DFT code's by a mean 0.004 eV (0.6% of their mean size), and by at most 0.03."], "outcome": "The top is a saddle that was converged on DFT's forces, with a negative curvature along its mode. DFT relaxations from its two sides gave the structures before and after it. Those could stop at 0.05 eV/Å, so either may be a shelf and no true minimum.", "top_above_the_reactants_eV": {"rev-vdW-DF2": 0.09, "r²SCAN+rVV10": 0.19, "optB88-vdW": 0.1, "RPBE": -0.1, "range": "0.29 eV, 242% of their mean size (0.10 eV without RPBE)"}, "reaction_energy_eV": {"rev-vdW-DF2": -0.71, "r²SCAN+rVV10": -0.56, "optB88-vdW": -0.72, "RPBE": -0.93, "range": "0.37 eV, 51% of their mean size (0.16 eV without RPBE)", "signs": "agree"}, "rates": {"about": "By transition-state theory, at kT/h over the highest in free energy of the top and the two sides, with no tunnelling, diffusion or count of equivalent paths. Where two fragments meet, a constant is per site, and is to be multiplied by both coverages. The adsorbate's atoms vibrate harmonically on a rigid slab, with imaginary modes and those under 50 cm⁻¹ raised to that, which understates the entropy of what is loosely bound.", "°C": [200, 300, 400], "forward": "In every method its free energy only falls, so it's at the theory's ceiling of kT/h, about 1e13 per s.", "backward": {"rev-vdW-DF2_zero_point_change_to_the_top_eV": -0.02, "rev-vdW-DF2_prefactor_over_the_top_at_300_°C_per_s": "1.6e+13", "log10_rate_constant_per_s": {"rev-vdW-DF2": [3.6, 5.1, 6.2], "r²SCAN+rVV10": [5.2, 6.5, 7.3], "optB88-vdW": [3.5, 5.1, 6.1], "RPBE": [1.3, 3.2, 4.6], "range": [3.9, 3.3, 2.7], "range_without_RPBE": [1.7, 1.4, 1.2]}}}, "in_rev-vdW-DF2": {"apart": {"CH3N(CH)CH3*": "C to 3 Co; H to 1 Co; N to 1 Co", "CH3N(C)CH3*": "C to 3 Co", "H*": "H to 3 Co"}, "along_the_path": {"before": {"eV_against_the_top_on_the_structures_mesh": -0.03, "parting_C1–H2_Å": 1.21, "bonded": "C to 3 Co; H to 1 Co"}, "top": {"eV_against_the_top_on_the_structures_mesh": 0.0, "parting_C1–H2_Å": 1.4, "bonded": "C to 3 Co; H to 1 Co"}, "after": {"eV_against_the_top_on_the_structures_mesh": -0.81, "parting_C1–H2_Å": 2.85, "bonded": "C to 3 Co; H to 3 Co"}}, "at_the_top": {"bonds_to_the_slab_Å": {"C1–Co(s)": [1.88, 1.9, 2.1], "H2–Co(s)": [1.54]}, "own_bonds_Å": {"C1–H2": 1.4, "C1–N3": 1.35, "N3–C4": 1.46, "N3–C8": 1.46}, "bader_charge_e": -0.25, "bader_charges_e": {"C1": 0.05, "N3": -1.09, "C4": 0.33, "C8": 0.33}, "work_function_eV": {"clean": 5.21, "with_it": 3.87}, "d_band_centre_of_the_bonded_atoms_when_clean_eV": -1.39, "moment_of_the_cell_μB": {"clean": 106.89, "with_it": 104.98}, "largest_move_of_a_slab_atom_Å": 0.08, "wavenumbers_cm-1": "379i 53 53 85 112 125 218 253 273 394 466 565 646 874 1027 1064 1099 1119 1191 1349 1383 1412 1417 1429 1432 1476 1911 2911 2921 2972 2979 3008 3037", "structure_Å": "C1 0.00 0.00 1.37; H2 1.08 -0.86 1.55; N3 -0.11 0.50 2.62; C4 1.04 0.70 3.49; H5 1.96 0.52 2.93; H6 0.99 0.00 4.35; H7 1.05 1.73 3.87; C8 -1.40 0.86 3.21; H9 -1.41 1.93 3.47; H10 -1.56 0.26 4.12; H11 -2.20 0.65 2.49; Co(s) -1.29 -0.54 0.07; Co(s) -0.02 1.62 0.03; Co(s) 1.24 -0.53 0.06"}}, "notes": ["In RPBE the top lies below the reactants or the products, so the barrier is only the rise to the higher of those."], "run_times": ["a search for a fragment's poses with the learned potential PET-MAD (75 atoms): 727 s on 16 vCPUs (Intel Xeon).", "a search for a step's saddles with the learned potential PET-MAD (75 atoms): 510 s on 16 vCPUs (Intel Xeon).", "rev-vdW-DF2 search for a saddle and its ends in our DFT code, with the learned potential PET-MAD choosing the steps, 2 runs (75 atoms): 882 to 1,600 s each on 16 vCPUs (AMD EPYC).", "rev-vdW-DF2 relaxation of a slab in our DFT code (64 atoms): 82 s on 16 vCPUs (Intel Xeon).", "rev-vdW-DF2 single point on a slab in our DFT code, with a search for lower electronic states, 3 runs (64 to 75 atoms): 138 to 294 s each on 16 vCPUs (AMD EPYC, Intel Xeon).", "r²SCAN+rVV10 single point on a slab in our DFT code, with a search for lower electronic states, 2 runs (64 to 75 atoms): 241 to 1,117 s each on 16 vCPUs (AMD EPYC, Intel Xeon).", "optB88-vdW single point on a slab in our DFT code, with a search for lower electronic states, 2 runs (64 to 75 atoms): 148 to 277 s each on 16 vCPUs (AMD EPYC, Intel Xeon).", "RPBE single point on a slab in our DFT code, with a search for lower electronic states, 2 runs (64 to 75 atoms): 124 to 311 s each on 16 vCPUs (AMD EPYC, Intel Xeon).", "searches for saddles and their ends with a learned potential, and not DFT (75 atoms): 21 s on one shared H100.", "rev-vdW-DF2 force constants of an adsorbate by finite differences in our DFT code, 2 runs (75 atoms): 614 to 798 s each on 16 vCPUs (AMD EPYC, Intel Xeon)."]}